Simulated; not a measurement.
{"material": "amorphous Si₄₀N₃₀C₁₉H₁₁ at 2.540 g/cm³", "family": "covalent amorphous films", "design": {"base": "Si", "second": "H", "second_percent": 11, "third": "N", "third_percent": 30, "fourth": "C", "fourth_percent": 19, "packing": 92}, "nominal_atomic_percent": {"C": 19.0, "H": 11.0, "N": 30.0, "Si": 40.0}, "method": "One cell of this glass, which learned potentials quenched from the melt and DFT then relaxed. One cell's values scatter about the glass's. Springs hindered gas molecules from forming while it was hot, and where there is Si they also hinder any O from bonding to C or H. The density is an input. So fast a quench leaves far more dangling bonds than a real film has, and the composition may really crystallise or unmix. VASP then calculated the cells in r²SCAN+rVV10 at one k-point, without spin. A cell counts as relaxed if no force is over 0.15 eV/Å. A learned potential proposes how the ions follow a strain or a field, and directions in which it slides are pinned. That can leave one cell's modulus a fifth too high. The moduli are Voigt's averages, an upper bound. Neighbours are counted within 0.4 Å of the sum of their covalent radii but not across four-membered rings, and their means are over the atoms other than hydrogen. The mean bond length averages each kind of bond's median, and leaves out bonds to hydrogen. The formation energy is from the elements' crystals and molecules, whose runs had their own cutoff and k-meshes, with no correction. The electrons' responses are plain r²SCAN's. The spectrum is of independent electrons on a finer mesh, with the empty bands raised by HSE06's shift. The index is at 633 nm, from ε∞ in a finite field, with that spectrum's dispersion. A defect's absorption can pull a cell's index below √ε∞.", "check_against_measurements": {"summary": "Against measurements on deposited films, at their measured densities, this method's mean error, and its root-mean-square error in a change, were: Young's modulus 15% high and 31% (9 cases, and 4 with no value); index 31% high and 76% (10 cases, and 7 with no value); dielectric constant κ 4% low and 23% (13 cases, and 1 with no value). Over amorphous materials of all sorts, they were 1% high and 2% for 50 bond lengths, and 1% high and 13% for 53 coordination numbers. The index did no better than predicting no change. No formation energy or thermal conductivity was compared.", "properties": {"Young's modulus": {"bar": "missed, with an error in a change of 31%, against a bar of 22% and 143% for predicting no change", "least_change_taken_as_resolved": "37%"}, "dielectric constant κ": {"bar": "missed, with an error in a change of 23%, against a bar of 15% and 40% for predicting no change", "least_change_taken_as_resolved": "27%"}, "mean bond length": {"bar": "missed, with an error in a change of 2.7% among films, against a bar of 2% and 22% for predicting no change", "least_change_taken_as_resolved": "4%"}, "mean coordination number": {"bar": "missed, with an error in a change of 13% (15% among films), against a bar of 10% and 69% for predicting no change", "least_change_taken_as_resolved": "17%"}}, "failed": {"refractive index": "an error in a change of 76%, against a bar of 3.5% and 18% for predicting no change"}}, "atoms_in_the_cell": {"C": 20, "H": 12, "N": 32, "Si": 42}, "density_g_per_cm3": 2.54, "youngs_modulus_gpa": 194.253, "mean_coordination": 3.511, "mean_bond_length_angstrom": 1.81, "formation_energy_ev_per_atom": -0.458, "pressure_gpa": -2.456, "bulk_modulus_gpa": 124.297, "shear_modulus_gpa": 78.358, "failures": [], "structure_from_the_learned_potential": {"cubic_cell_side_angstrom": 10.712, "positions_angstrom": {"C": [[8.869, 7.176, 1.443], [6.498, 8.08, 8.731], [1.701, 1.806, 2.311], [5.6, 9.417, 1.305], [8.364, 5.586, 4.126], [7.341, 4.057, 6.749], [6.698, 1.416, 7.445], [1.05, 2.046, 6.737], [1.875, 1.449, 1.104], [9.399, 1.313, 6.454], [4.734, 1.202, 4.766], [8.734, 5.768, 7.606], [10.414, 1.95, 7.26], [3.54, 6.428, 4.403], [0.995, 3.423, 9.267], [8.404, 3.268, 9.464], [1.223, 1.623, 5.26], [7.525, 2.557, 4.037], [10.085, 5.787, 7.902], [7.187, 4.321, 1.404]], "H": [[4.769, 2.045, 5.461], [7.553, 7.853, 8.866], [10.114, 7.485, 5.597], [5.72, 1.31, 2.036], [2.107, 0.998, 5.14], [8.844, 0.577, 7.045], [0.113, 9.196, 1.508], [8.279, 6.591, 0.724], [5.637, 1.62, 7.281], [6.316, 9.125, 8.984], [6.807, 0.331, 7.36], [3.871, 1.396, 4.121]], "N": [[4.113, 7.215, 10.625], [0.618, 5.571, 5.082], [5.526, 4.843, 3.802], [5.573, 2.89, 9.815], [9.634, 0.597, 3.65], [4.158, 9.315, 3.921], [9.085, 2.252, 1.421], [6.355, 7.547, 3.387], [6.31, 6.658, 5.984], [2.913, 10.287, 6.637], [5.487, 9.319, 6.33], [1.857, 6.062, 9.351], [6.253, 5.389, 9.53], [2.494, 4.851, 6.951], [3.367, 2.11, 8.022], [1.301, 8.332, 3.421], [7.094, 0.818, 10.461], [2.596, 9.307, 0.909], [1.693, 10.711, 9.197], [0.322, 9.671, 5.613], [9.843, 0.949, 9.863], [4.21, 0.566, 10.354], [10.154, 8.861, 9.901], [2.595, 3.913, 4.112], [10.137, 4.928, 0.273], [9.052, 8.593, 3.738], [6.892, 10.365, 3.569], [1.583, 7.489, 7.018], [8.749, 10.136, 1.38], [1.281, 6.854, 1.129], [4.273, 6.974, 7.934], [10.407, 3.369, 3.645]], "Si": [[2.584, 0.099, 0.037], [2.219, 3.015, 10.693], [4.398, 10.195, 5.513], [2.312, 5.193, 5.23], [10.605, 8.543, 4.416], [6.962, 2.054, 9.216], [4.061, 2.182, 9.606], [8.698, 3.786, 0.546], [0.255, 6.51, 6.498], [7.069, 4.284, 3.23], [5.468, 6.451, 4.497], [3.848, 4.864, 3.303], [8.06, 7.194, 3.171], [8.531, 10.12, 3.114], [6.261, 1.248, 3.69], [2.684, 6.398, 7.853], [5.703, 9.121, 3.092], [4.188, 8.654, 0.712], [1.355, 8.421, 1.732], [5.32, 6.823, 9.328], [7.694, 2.431, 6.128], [10.456, 0.536, 5.157], [9.179, 2.228, 3.159], [1.918, 8.979, 6.155], [9.345, 8.736, 0.639], [0.066, 10.32, 9.559], [5.837, 4.317, 0.167], [8.666, 0.882, 0.465], [2.901, 8.171, 4.288], [10.078, 2.48, 8.998], [2.612, 6.279, 0.141], [5.653, 7.874, 7.063], [5.674, 0.302, 0.572], [10.179, 5.094, 3.793], [0.317, 5.158, 9.424], [2.076, 3.315, 7.698], [7.719, 5.646, 5.99], [3.637, 4.494, 1.059], [1.331, 2.766, 3.829], [2.347, 0.758, 7.697], [10.459, 6.04, 1.553], [7.529, 4.668, 8.484]]}}, "structure_relaxed_by_dft": {"cubic_cell_side_angstrom": 10.712, "positions_angstrom": {"C": [[8.895, 7.166, 1.438], [6.514, 8.082, 8.747], [1.73, 1.44, 2.458], [5.585, 9.425, 1.3], [8.367, 5.572, 4.135], [7.333, 4.075, 6.741], [6.683, 1.423, 7.401], [1.032, 2.099, 6.722], [1.826, 1.463, 1.126], [9.419, 1.287, 6.469], [4.74, 1.204, 4.737], [8.736, 5.845, 7.619], [10.409, 1.953, 7.251], [3.546, 6.426, 4.377], [0.997, 3.437, 9.262], [8.404, 3.28, 9.443], [1.212, 1.661, 5.279], [7.544, 2.554, 4.072], [10.083, 5.829, 7.922], [7.192, 4.333, 1.419]], "H": [[4.713, 2.066, 5.413], [7.569, 7.844, 8.89], [10.023, 7.53, 5.709], [5.761, 1.466, 2.143], [2.112, 1.058, 5.158], [8.81, 0.613, 7.079], [0.107, 9.195, 1.551], [8.305, 6.588, 0.711], [5.614, 1.633, 7.266], [6.338, 9.141, 8.95], [6.782, 0.332, 7.327], [3.887, 1.312, 4.047]], "N": [[4.117, 7.195, 10.642], [0.603, 5.618, 5.07], [5.526, 4.836, 3.811], [5.571, 2.892, 9.798], [9.635, 0.585, 3.653], [4.197, 9.299, 3.937], [9.048, 2.233, 1.419], [6.358, 7.534, 3.368], [6.302, 6.672, 5.973], [2.921, 10.323, 6.618], [5.467, 9.341, 6.39], [1.859, 6.074, 9.355], [6.268, 5.394, 9.543], [2.473, 4.877, 6.947], [3.361, 2.148, 8.012], [1.314, 8.301, 3.444], [7.096, 0.813, 10.422], [2.597, 9.289, 0.918], [1.7, 0.02, 9.168], [0.345, 9.643, 5.607], [9.841, 0.949, 9.855], [4.191, 0.567, 10.31], [10.166, 8.864, 9.901], [2.589, 3.92, 4.109], [10.132, 4.908, 0.276], [9.066, 8.567, 3.745], [6.908, 10.359, 3.56], [1.591, 7.514, 7.002], [8.747, 10.121, 1.374], [1.291, 6.835, 1.153], [4.274, 6.982, 7.952], [10.417, 3.357, 3.618]], "Si": [[2.542, 0.123, 0.078], [2.133, 3.003, 0.046], [4.421, 10.214, 5.508], [2.302, 5.197, 5.222], [10.617, 8.535, 4.404], [6.963, 2.063, 9.175], [4.029, 2.219, 9.62], [8.695, 3.776, 0.542], [0.237, 6.546, 6.5], [7.079, 4.274, 3.255], [5.46, 6.454, 4.485], [3.854, 4.833, 3.297], [8.064, 7.167, 3.16], [8.545, 10.103, 3.115], [6.264, 1.261, 3.645], [2.677, 6.412, 7.853], [5.731, 9.123, 3.083], [4.171, 8.648, 0.706], [1.363, 8.421, 1.744], [5.328, 6.828, 9.348], [7.657, 2.463, 6.098], [10.484, 0.526, 5.151], [9.186, 2.216, 3.16], [1.937, 9.001, 6.156], [9.365, 8.725, 0.634], [0.085, 10.322, 9.552], [5.855, 4.304, 0.169], [8.671, 0.864, 0.457], [2.924, 8.17, 4.283], [10.084, 2.483, 9.007], [2.614, 6.255, 0.149], [5.653, 7.87, 7.07], [5.668, 0.221, 0.436], [10.179, 5.068, 3.806], [0.31, 5.161, 9.425], [2.063, 3.339, 7.698], [7.719, 5.662, 5.989], [3.643, 4.453, 1.055], [1.371, 2.697, 3.754], [2.352, 0.788, 7.698], [10.464, 6.012, 1.568], [7.527, 4.695, 8.466]]}}, "run_times": ["melt and quenches on learned NEPs in LAMMPS, and an anneal on PET-MAD-S 1.6, 6 runs (106 to 108 atoms): 2,938 to 7,627 s each on 4 vCPUs (AMD EPYC, Intel Xeon).", "r²SCAN+rVV10 relaxation in VASP, 6 runs (106 to 108 atoms): 250 to 1,441 s each on 16 vCPUs (AMD EPYC, Intel Xeon).", "r²SCAN response to a field in VASP, 3 runs (107 to 108 atoms): 768 to 2,772 s each on 16 vCPUs (AMD EPYC).", "r²SCAN+rVV10 force constants in VASP, 3 runs (107 to 108 atoms): 431 to 904 s each on 16 vCPUs (AMD EPYC, Intel Xeon).", "r²SCAN+rVV10 elastic constants in VASP, 6 runs (106 to 108 atoms): 619 to 1,175 s each on 16 vCPUs (AMD EPYC, Intel Xeon).", "HSE06 levels in VASP, 4 runs (107 to 108 atoms): 88 to 128 s each on 16 vCPUs (AMD EPYC, Intel Xeon).", "r²SCAN optical spectrum in VASP, 4 runs (107 to 108 atoms): 258 to 468 s each on 16 vCPUs (AMD EPYC, Intel Xeon).", "r²SCAN response to a field in VASP, with no result: 100 s on 16 vCPUs (AMD EPYC)."]}